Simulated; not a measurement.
{"series": "Loss of a proton from Y(III) with 1 × L-tartrate, at a net charge of q", "what_changes": "the net charge q, by protons", "about": "These values are gathered from the members' own records, and the series may have further members that aren't given here. A pair of members is compared in the methods that have both. The methods disagree on it if two put it in opposite orders, each by more than any stated margin, and it's otherwise too close to tell if one is within that margin. Signs are counted likewise. A percentage is null where the mean size is within the margin. Agreement between methods doesn't show that they're right.", "quantities": [{"quantity": "pKa, with 12 outer waters", "methods_and_checks": ["Single points in def2-TZVPD and SMD water, with any CCSD(T) in a local approximation (DLPNO) and near its basis limit, on B3LYP-D4's structures and vibrations of the lowest forms that a learned potential proposed, at 25 °C. Any CCSD(T) has ωB97M-V's outer waters. All methods share their arrangements, which scatter by about 6 kJ/mol a solute, so small differences between members may be chance. Against 183 pKa values of complexes and oxoacids that were measured, or follow from measured constants, ωB97M-V's values with 12 outer waters were 1.6 powers of ten off on average (26% of their mean size), with a mean error of −0.3. The other methods' average misses were: PBE0-D3(BJ) 2.2, r²SCAN-D4 2.6, CCSD(T) 2.1 (on 81). Between like-charged cases that differ only in the ion or the ligand, the 1548 changes were off by 55% of their measured mean size, and 90% of the 1221 of a power of ten or more had the right sign. Within one oxidation state, the 563 changes were off by 80% of their measured mean size, and 85% of the 362 of a power of ten or more had the right sign. The check of ωB97M-V, whose marks were 2 powers of ten, 50% and 85%, was missed. "], "members": [{"member": "q = +2", "note": "[Y(C₄H₅O₆)(H₂O)₆]²⁺ ⇌ [Y(C₄H₄O₆)(H₂O)₅]⁺ + H₂O + H⁺.", "ωB97M-V": -0.5, "PBE0-D3(BJ)": -1.2, "r²SCAN-D4": -1.4}, {"member": "q = +1", "note": "[Y(C₄H₄O₆)(H₂O)₅]⁺ ⇌ [Y(C₄H₃O₆)(H₂O)₅] + H⁺.", "ωB97M-V": 7.6, "PBE0-D3(BJ)": 6.6, "r²SCAN-D4": 5.3}], "agreement": {"margin": 0.5, "all methods": {"on_each_member's_sign": {"agree": 1, "disagree": 0, "too_close_to_tell": 1}, "on_each_pair's_order": {"agree": 1, "disagree": 0}}, "PBE0-D3(BJ) against ωB97M-V": {"on_each_member's_sign": {"agree": 1, "disagree": 0, "too_close_to_tell": 1}, "on_each_pair's_order": {"agree": 1, "disagree": 0}, "mean_difference": -0.85, "mean_absolute_difference_as_percent_of_the_mean_size": 21.0, "mean_absolute_difference_in_changes_between_members_as_percent_of_their_mean_size": 3.7}, "r²SCAN-D4 against ωB97M-V": {"on_each_member's_sign": {"agree": 1, "disagree": 0, "too_close_to_tell": 1}, "on_each_pair's_order": {"agree": 1, "disagree": 0}, "mean_difference": -1.6, "mean_absolute_difference_as_percent_of_the_mean_size": 39.5, "mean_absolute_difference_in_changes_between_members_as_percent_of_their_mean_size": 17.3}}}, {"quantity": "pKa, with no outer waters", "methods_and_checks": ["Single points in def2-TZVPD and SMD water, with any CCSD(T) in a local approximation (DLPNO) and near its basis limit, on B3LYP-D4's structures and vibrations of the lowest forms that a learned potential proposed, at 25 °C. Each species' form was chosen by ωB97M-V, allowing for outer waters, and so needn't be its lowest without them, or in another method. Against 184 pKa values of complexes and oxoacids that were measured, or follow from measured constants, ωB97M-V's values with no outer waters were 3.7 powers of ten off on average (61% of their mean size), with a mean error of −1.6. The other methods' average misses were: PBE0-D3(BJ) 3.7, r²SCAN-D4 3.6, LC-ωPBE-D3(BJ) 3.8, CCSD(T) 4.3 (on 98). Between like-charged cases that differ only in the ion or the ligand, the 1583 changes were off by 91% of their measured mean size, and 87% of the 1256 of a power of ten or more had the right sign. Within one oxidation state, the 564 changes were off by 118% of their measured mean size, and 85% of the 363 of a power of ten or more had the right sign. The check of ωB97M-V, whose marks were 2 powers of ten, 50% and 85%, was missed. "], "members": [{"member": "q = +2", "note": "[Y(C₄H₅O₆)(H₂O)₆]²⁺ ⇌ [Y(C₄H₄O₆)(H₂O)₅]⁺ + H₂O + H⁺.", "ωB97M-V": -2.0, "PBE0-D3(BJ)": 1.5, "r²SCAN-D4": 0.4, "LC-ωPBE-D3(BJ)": 0.8}, {"member": "q = +1", "note": "[Y(C₄H₄O₆)(H₂O)₅]⁺ + H₂O ⇌ [Y(C₄H₃O₆)(H₂O)₆] + H⁺.", "ωB97M-V": 10.0, "PBE0-D3(BJ)": 13.2, "r²SCAN-D4": 10.4, "LC-ωPBE-D3(BJ)": 14.2}], "agreement": {"margin": 0.5, "all methods": {"on_each_member's_sign": {"agree": 1, "disagree": 1}, "on_each_pair's_order": {"agree": 1, "disagree": 0}}, "PBE0-D3(BJ) against ωB97M-V": {"on_each_member's_sign": {"agree": 1, "disagree": 1}, "on_each_pair's_order": {"agree": 1, "disagree": 0}, "mean_difference": 3.35, "mean_absolute_difference_as_percent_of_the_mean_size": 55.8, "mean_absolute_difference_in_changes_between_members_as_percent_of_their_mean_size": 2.5}, "r²SCAN-D4 against ωB97M-V": {"on_each_member's_sign": {"agree": 1, "disagree": 0, "too_close_to_tell": 1}, "on_each_pair's_order": {"agree": 1, "disagree": 0}, "mean_difference": 1.4, "mean_absolute_difference_as_percent_of_the_mean_size": 23.3, "mean_absolute_difference_in_changes_between_members_as_percent_of_their_mean_size": 16.7}, "LC-ωPBE-D3(BJ) against ωB97M-V": {"on_each_member's_sign": {"agree": 1, "disagree": 1}, "on_each_pair's_order": {"agree": 1, "disagree": 0}, "mean_difference": 3.5, "mean_absolute_difference_as_percent_of_the_mean_size": 58.3, "mean_absolute_difference_in_changes_between_members_as_percent_of_their_mean_size": 11.7}}}]}